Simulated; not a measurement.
{"formula": "KU2O6", "space_group": "F-43m", "property": "refractive index and optical absorption", "method": {"name": "r²SCAN+U by independent particles, moved to HSE06's gap, without excitons, local fields, phonons or spin–orbit coupling", "program": "dft", "known_error": "We have no test on magnets, and in our tests on 54 other crystals with direct gaps over 1.2 eV, it missed the refractive index measured below the gap by 3% on average."}, "notes": ["In a magnet one shift for all transitions is crude, and those within an ion's own shell, which colour many such crystals, are missing. With uranium, spin–orbit coupling could lower the edge by anything from almost nothing to about 1.2 eV, and no value from this spectrum is corrected for that. If p, d or f levels of uranium form a band edge, spin–orbit coupling mixes them, which can brighten a weak or forbidden transition, though not one that parity forbids. r²SCAN+U misplaces the f levels of uranium, so the transitions from or to them are unreliable.", "Spin–orbit coupling, which is left out, splits a partly filled f shell, and may change the gap and this spectrum markedly.", "The onsets share the error of HSE06's gap. We have no test on such magnets, and in our tests on four magnetic dioxides of actinides HSE06 missed the measured gap by 0.3 eV on average.", "The remaining notes are on the crystal's structure and ground state.", "The ground state's moments on uranium are the spins alone, without the orbital moments that spin–orbit coupling brings. The real moments on uranium, and their order, may be quite different, or they may vanish.", "In our tests on UO₂, CeO₂ and CeF₃, the gap in r²SCAN+U was about 1 to 3 eV too narrow (against the measured gaps in Chen and Kaltsoyannis, J. Phys. Chem. C 126, 11426, 2022; Lukens et al., Chemical Science, 2023; and Itoh et al., Journal of Luminescence, 2009).", "With spin–orbit coupling a gap in r²SCAN+U is usually too narrow, so it needn't be nearer the real one than the gap without.", "r²SCAN+U can choose the wrong magnetic order, or give one to a crystal that really has none.", "With a U, an order of the f orbitals can distort a crystal far more than it really does."], "caution": "The crystal's structure or ground state is in some doubt; see the notes after the results.", "values": {"refractive_index_at_long_wavelengths": 2.07, "electronic_permittivity": 4.28, "refractive_index_at_589_nm": 2.14, "abbe_number": 21, "onset_of_direct_absorption_at_1_per_μm_eV": 4.43, "onset_above_band_gap_eV": 1.43, "onset_of_direct_absorption_at_10_per_μm_eV": 4.48, "direct_absorption_at_589_nm_per_μm": 0, "efficiency_of_an_ideal_solar_cell_0.5_μm_thick_by_direct_absorption_percent": 0.3}, "structure": {"cell": {"a": 8.459}, "sites": [["K", "4a", 0, 0, 0], ["U", "4c", 0.25, 0.25, 0.25], ["U", "4d", 0.75, 0.75, 0.75], ["O", "24g", 0.0041, 0.25, 0.25]], "relaxed_in": "r²SCAN+U (U = 1 eV on uranium)", "starting_structure": "a calculated one, made by putting other elements into a structure from the Materials Project or the Crystallography Open Database and relaxing it with the learned potential PET-OMat"}, "ground_state": {"method": "r²SCAN+U", "program": "dft", "energy_above_hull_meV_per_atom": 45, "magnetic_order": "ferromagnetic", "kind_of_order_is_decided_in_this_method": false}, "notes_on_the_results": {"notes": ["Every transition is moved up by 1.45 eV, which makes the least direct gap 3.05 eV, as in HSE06. The band gap in HSE06 is 3.00 eV, and without a phonon or the flip of a spin nothing is absorbed between the two.", "The transition across r²SCAN+U's least direct gap, at L, is forbidden or nearly so: its Kane energy 2|p|²/m is under 0.01 eV. The first transition at that point whose mean Kane energy is 1 eV or more lies 2.01 eV higher.", "Direct absorption that is under 1 per μm, but can still matter in a thick piece, begins at the least direct gap of 3.05 eV.", "Up to 10 eV, the mean ε₂, smoothed by 0.1 eV, has peaks of 4.8 at 4.8 eV and 9.0 at 7.2 eV.", "Sunlight (AM1.5G) offers 1.8 mA/cm² above the band gap of 3.00 eV, of which a film 500 nm thick on a mirror, with no reflection at its front, absorbs 0.1. With only the radiative loss of a perfect absorber with that gap, a film's efficiency would be 0.3%.", "The remaining notes are on the crystal's structure and ground state.", "The crystal's structure is within 0.1 Å of space group Fm-3m.", "The crystal's relaxation began in space group Fm-3m with 9 atoms in the primitive cell, and didn't keep that symmetry.", "The magnetic order is undecided, since the lowest states are too close to rank with confidence."]}, "run_times": {"this_property": ["HSE06 single point, 2 runs (9 atoms, 4×4×4 k-mesh, spin-polarised): 25 to 35 s each on 16 vCPUs (Intel Xeon).", "PBEsol+U single point, 2 runs (9 atoms, 16 k-points, spin-polarised): 6 to 7 s each on 4 vCPUs (Intel Xeon).", "PBEsol+U search for the lowest filling of the orbitals (9 atoms, 16 k-points, spin-polarised, light settings): 36 s on 4 vCPUs (Intel Xeon).", "r²SCAN+U single point with independent-particle optics, 2 runs (9 atoms, 432 k-points, spin-polarised): 54 s (1 k-point for the optics, 39 empty bands) and 5.4 min (56 empty bands, k·p interpolation between the k-points) on 4 vCPUs (Intel Xeon).", "Together these used 44 vCPU-minutes."]}}